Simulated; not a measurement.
{"what": "The least recoil energy that knocks HF off a surface, as in sputtering and in the ion step of plasma atomic layer etching", "surface": "α-cristobalite SiO₂(101) with 4.9 single silanols per nm², then modified (added HF: 6 in the cell, or 3.7 per nm²)", "kick": "It's given to the group HF, led by its F, along the outward normal. All its atoms get the same velocity, whereas a real collision usually hits one. Of a recoil of the F alone, only 95% would be the motion of the group as a whole, so its threshold could be quite different.", "series": "Other records change the material, its ending, the modifier, its coverage, the kicked atoms or the angle.", "method": "Born–Oppenheimer molecular dynamics in plane-wave PAW DFT, with r²SCAN in VASP, a cutoff of 400 eV and no dipole correction. It has Γ alone, Gaussian smearing of 0.08 eV, whose free energy it follows, and the PAW files F, H, O and Si.", "search": "The kicked atoms are given one common velocity, and the rest start still, at 0 K. Velocity Verlet moves them on VASP's forces, with no thermostat and a time step that keeps each move under about 0.1 Å. As bonds stretch, the electrons are solved again from spin-polarised starts, and a lower state is taken. A trial near the threshold then goes back to about where that state became the lower. The energy that it still gains is added to the outward motion of the kicked atoms and their ligands. A trial ends once the leading atom has turned back, or has come clear, with whatever it carries, by 2.5 Å more than the covalent radii's sum and at least 4 Å, or by 0.8 Å less once it's over the whole slab and pulled by under 0.2 eV/Å. One that does neither in 1.6 ps or 700 steps, or that nears the slab's next image, counts as not leaving. One that is clear counts as leaving if it has energy to spare. That is its kinetic energy along the normal, less the binding that remains and the numerical drift of the total energy, of which a hot molecule, or one with atoms that weren't kicked, is charged only its rise's share. The binding comes from the slab and the fragment calculated apart, each neutral and as it stands. Kicks are tried until one that takes it off and one that doesn't lie within 6%. That assumes that a stronger kick never does less, which can fail where the atom runs into others or can take them with it. Where that seemed likely, a weaker kick was tried too.", "limits": "This is one site and one direction, and counts only the first flight. What leaves is taken to be neutral, and the electrons stay in their lowest state that was found. Their total spin is free to change, which a real flight may be too quick for, and would then cost more. There are no vibrations, which would spread the threshold, and no spin–orbit coupling, which would lower it for a heavy open-shell atom. It isn't the ion energy at which sputtering begins, since an ion passes on only part of its energy, and that has to be turned outwards.", "check_against_measurements": "Three thresholds in r²SCAN were checked against electron-beam damage. A threshold's largest part is the energy to free an atom, which was checked by 24 elements' cohesive energies, without zero-point or spin–orbit terms. In r²SCAN those are a mean of 0.36 eV (6%) off, and the differences between elements 0.51 eV (25%), of which 94% have the right sign. The three thresholds meet the marks that were set beforehand, and those differences miss theirs, of 20%. Neither check has a surface of this sort, so it's unchecked.", "slab": "F₆H₂₂O₆₄Si₃₂, over 163 Å². The slab was cut from the bulk crystal, with two sheets of tetrahedra. Its lowest layers are held at the bulk's places, and their cut bonds are capped with H. Its top was annealed with the learned potential PET-MAD-S 1.6, and r²SCAN+rVV10 then chose among several forms. The modified layer is the lowest, in r²SCAN+rVV10 in our DFT code, of those that learned potentials proposed after 9,548 trial structures. A plasma leaves a layer that is less ordered, and often thicker. Its lattice is r²SCAN+rVV10's, from our DFT code. Its free atoms were relaxed in r²SCAN in VASP, to a largest force of 0.02 eV/Å.", "threshold_in_r²SCAN": {"eV": 1.33, "between_eV": [1.286, 1.359], "found": "where the spare energy vanishes, by interpolation", "the_F_leaves_just_above_it_as": "FH(OH₂)"}, "the_kicked_atoms": {"about": "In r²SCAN, before the kick. Bonds are judged by distance, up to 1.25 times the covalent radii's sum, but none is counted between a compound's cations, and only one for an H on a non-metal. Bader's charges scatter by about 0.1 e between like atoms.", "kicked_mass_Da": 20.0, "depth_of_the_F_under_the_highest_atom_Å": 0.45, "bonds_to_the_rest_Å": "none", "bonds_within_the_group_Å": {"F–H": [1.01]}, "nearest_contact": "H–O, at 1.40 Å. With no bond by that rule, it may still be held by its charge or by hydrogen bonds.", "Bader_charges_e": {"the_kicked_F": -0.83, "the_whole_group": -0.06}, "the_slab's_gap_on_these_k_points_eV": 6.23}, "frozen_removal_energy": {"about": "The energy to take the kicked atoms far away with every atom frozen, theirs and the slab's, as single points on the r²SCAN structure. The slab and the free atoms are each neutral, and each the lowest that a few starting spins led to. The other methods start from r²SCAN's electronic states, and only rVV10 has long-range dispersion. Nothing relaxes, so it's more than a desorption energy.", "eV": {"r²SCAN": 1.33, "r²SCAN+rVV10": 1.41, "PBEsol": 1.38, "RPBE": 0.94, "HSE06": 1.23}, "the_methods": "agree that it costs energy", "spread_eV": 0.47, "spread_%_of_r²SCAN's": 35.4, "moments_in_r²SCAN_μB": {"free HF": 0, "the slab that is left": 0.0}}, "trials_in_r²SCAN": [{"kick_eV": 1.152, "outcome": "the F turned back", "after_fs": 703, "steps_calculated": 469, "highest_rise_of_the_group's_centre_Å": 5.02, "drift_of_the_total_energy_%_of_the_kick": 21.8}, {"kick_eV": 1.286, "outcome": "FH(OH₂) comes clear, but would fall back", "after_fs": 445, "steps_calculated": 297, "highest_rise_of_the_group's_centre_Å": 5.2, "spare_eV": -0.03, "drift_of_the_total_energy_%_of_the_kick": 10.8}, {"kick_eV": 1.359, "outcome": "FH(OH₂) leaves", "after_fs": 408, "steps_calculated": 272, "highest_rise_of_the_group's_centre_Å": 5.31, "kinetic_energy_along_the_normal_eV": 0.09, "spare_eV": 0.02, "drift_of_the_total_energy_%_of_the_kick": 9.0}, {"kick_eV": 1.436, "outcome": "FH(OH₂) leaves", "after_fs": 396, "steps_calculated": 264, "highest_rise_of_the_group's_centre_Å": 5.34, "drift_of_the_total_energy_%_of_the_kick": 7.7}, {"kick_eV": 1.789, "outcome": "FH(OH₂) leaves", "after_fs": 298, "steps_calculated": 199, "highest_rise_of_the_group's_centre_Å": 5.55, "spare_eV": 0.26, "drift_of_the_total_energy_%_of_the_kick": 4.7}, {"kick_eV": 1.913, "outcome": "FH(OH₂) leaves", "after_fs": 307, "steps_calculated": 205, "highest_rise_of_the_group's_centre_Å": 6.23, "kinetic_energy_along_the_normal_eV": 0.37, "binding_that_remains_eV": 0.05, "spare_eV": 0.29, "drift_of_the_total_energy_%_of_the_kick": 4.9}, {"kick_eV": 2.165, "outcome": "HF leaves", "after_fs": 181, "steps_calculated": 121, "highest_rise_of_the_group's_centre_Å": 5.89, "kinetic_energy_along_the_normal_eV": 0.53, "binding_that_remains_eV": 0.06, "spare_eV": 0.44, "drift_of_the_total_energy_%_of_the_kick": 2.3}], "the_slowest_flight_that_left": {"about": "In r²SCAN, after the kick of 1.359 eV. The rise, the kinetic energy and the pull are along the normal, for the centre of mass of the kicked atoms with any ligands that hung on them, less any that have broken away. Their moment is that within the PAW spheres, which hold only part of it.", "columns": ["fs", "rise_Å", "kinetic_energy_eV", "the_cell's_potential_energy_eV", "pull_back_eV_per_Å", "moment_μB"], "rows": [[14.8, 0.53, 1.28, 0.02, 0.11, 0.0], [28.3, 1.0, 1.25, 0.08, 0.16, 0.0], [43.3, 1.51, 1.1, 0.2, 0.42, 0.0], [59.8, 2.02, 0.86, 0.34, 0.46, 0.0], [79.3, 2.54, 0.61, 0.46, 0.51, 0.0], [101.8, 3.02, 0.38, 0.58, 0.41, 0.0], [130.3, 3.51, 0.24, 0.66, 0.17, 0.0], [164.8, 4.01, 0.21, 0.7, 0.1, 0.0], [205.3, 4.51, 0.1, 0.9, 0.3, 0.0], [328.3, 5.0, 0.01, 1.05, -0.16, 0.0]], "hardest_pull_eV_per_Å": 0.52, "at_a_rise_of_Å": 2.57, "as_FH(OH₂)_comes_clear": {"angle_from_the_normal_deg": 19, "kinetic_energy_of_its_sideways_motion_eV": 0.01, "kinetic_energy_of_its_rotation_and_vibration_eV": 0.06, "kinetic_energy_of_the_slab_eV": 0.15, "largest_move_of_an_atom_of_the_slab_Å": 3.3}}, "tests_of_the_method": {"The frozen removal energy in r²SCAN on a shifted 2×2 mesh": {"eV": 1.34, "difference_eV": 0.0, "difference_%": 0.3}, "The frozen removal energy in r²SCAN with harder or semicore PAW files at 600 eV": {"eV": 1.3, "difference_eV": -0.04, "difference_%": -2.7}}, "structure": {"about": "In Å, with atoms counted from 0.", "cell": [[12.857, 0.0, 0.0], [-2.052, 12.692, 0.0], [0.0, 0.0, 23.7]], "symbols": ["O", "O", "O", "O", "Si", "Si", "Si", "Si", "O", "O", "O", "O", "Si", "Si", "Si", "Si", "O", "O", "O", "O", "O", "O", "O", "O", "Si", "Si", "Si", "Si", "O", "O", "O", "O", "H", "H", "H", "H", "H", "H", "H", "H", "Si", "Si", "O", "O", "O", "O", "O", "O", "O", "O", "Si", "Si", "O", "O", "Si", "Si", "O", "O", "O", "O", "Si", "Si", "O", "O", "Si", "Si", "O", "O", "O", "O", "O", "O", "Si", "Si", "O", "O", "O", "O", "O", "O", "O", "O", "Si", "Si", "O", "O", "Si", "Si", "O", "O", "O", "O", "Si", "Si", "O", "O", "Si", "Si", "O", "O", "O", "O", "O", "O", "H", "H", "F", "F", "H", "F", "H", "H", "H", "F", "H", "F", "H", "H", "F", "H", "H", "H", "H", "H"], "positions": [[7.535, 10.621, 3.332], [5.86, 1.102, 3.332], [11.262, 7.448, 3.332], [2.133, 4.275, 3.332], [8.264, 12.061, 3.355], [6.589, 2.542, 3.355], [-0.866, 8.888, 3.355], [2.862, 5.715, 3.355], [9.266, 0.518, 3.774], [5.539, 3.691, 3.774], [10.942, 10.037, 3.774], [1.812, 6.864, 3.774], [3.929, 9.813, 3.843], [2.254, 0.294, 3.843], [7.656, 6.64, 3.843], [11.383, 3.467, 3.843], [5.402, 9.162, 3.898], [1.675, 12.335, 3.898], [9.129, 5.989, 3.898], [0.0, 2.816, 3.898], [4.058, 11.358, 4.29], [2.383, 1.84, 4.29], [7.785, 8.186, 4.29], [11.512, 5.013, 4.29], [6.907, 9.536, 4.345], [5.232, 0.017, 4.345], [10.634, 6.363, 4.345], [1.505, 3.19, 4.345], [9.48, 12.096, 4.414], [7.806, 2.577, 4.414], [0.351, 8.923, 4.414], [4.078, 5.75, 4.414], [8.755, 12.333, 2.0], [7.08, 2.814, 2.0], [-0.375, 9.16, 2.0], [3.353, 5.987, 2.0], [3.405, 9.703, 2.474], [1.73, 0.184, 2.474], [7.132, 6.53, 2.474], [10.859, 3.357, 2.474], [9.106, 1.72, 4.845], [5.381, 4.895, 4.852], [2.952, 9.019, 4.864], [-0.776, 12.193, 4.864], [6.91, 10.144, 5.848], [5.236, 0.613, 5.852], [8.929, 1.128, 6.334], [5.232, 4.324, 6.354], [5.607, 8.444, 7.357], [1.894, 11.616, 7.398], [6.362, 9.863, 7.34], [4.695, 0.346, 7.35], [5.333, 11.023, 7.794], [3.669, 1.516, 7.785], [9.555, 1.272, 7.82], [5.81, 4.486, 7.862], [11.013, 0.608, 7.916], [7.28, 3.827, 7.98], [2.213, 9.162, 8.246], [-1.489, 12.323, 8.213], [4.996, 7.349, 8.389], [1.291, 10.484, 8.393], [7.586, 9.904, 8.4], [5.928, 0.404, 8.4], [5.195, 12.274, 8.795], [3.514, 2.751, 8.806], [8.558, 0.494, 8.818], [4.803, 3.691, 8.831], [5.025, 7.874, 9.911], [1.352, 10.91, 9.942], [3.488, 9.524, 11.153], [1.887, -0.083, 11.171], [3.7, -4.627, 4.847], [-0.026, -1.455, 4.845], [-2.451, 2.679, 4.863], [-6.176, 5.852, 4.861], [1.516, 3.79, 5.85], [-0.139, -5.696, 5.834], [3.488, -5.222, 6.332], [-0.23, -2.068, 6.323], [0.237, 2.093, 7.393], [-3.479, 5.272, 7.297], [0.977, 3.517, 7.348], [-0.693, -5.984, 7.317], [-0.059, 4.684, 7.774], [-1.739, -4.837, 7.758], [4.109, -5.074, 7.818], [0.4, -1.915, 7.804], [5.567, -5.753, 7.883], [1.856, -2.597, 7.88], [-3.168, 2.83, 8.23], [-6.927, 6.032, 8.297], [-0.338, 0.962, 8.406], [-4.048, 4.166, 8.322], [2.198, 3.579, 8.407], [0.51, -5.951, 8.395], [-0.226, 5.912, 8.8], [-1.896, -3.609, 8.788], [3.119, -5.837, 8.845], [-0.599, -2.672, 8.83], [-0.211, 1.362, 9.952], [-4.385, 2.47, 11.244], [-1.729, 2.897, 11.28], [-3.976, -6.014, 11.539], [-0.844, 1.979, 10.467], [-5.06, 3.183, 11.315], [-3.875, 4.791, 9.773], [-4.248, -8.392, 11.266], [-4.1, -7.397, 11.382], [-2.094, -4.189, 10.256], [-3.128, -5.643, 11.26], [2.453, 0.682, 11.336], [0.716, 11.559, 10.384], [5.02, 11.752, 10.289], [-4.663, -5.546, 11.008], [-0.453, 5.345, 10.266], [-1.55, 3.832, 11.118], [4.355, 8.509, 10.33], [3.331, 2.192, 10.28], [-4.741, 1.709, 11.715], [2.656, 9.9, 10.797], [4.056, 10.295, 11.287], [-2.712, 2.777, 11.284], [1.075, 0.31, 10.786]], "held_atoms": [0, 1, 2, 3, 4, 5, 6, 7, 8, 9, 10, 11, 12, 13, 14, 15, 16, 17, 18, 19, 20, 21, 22, 23, 24, 25, 26, 27, 28, 29, 30, 31, 32, 33, 34, 35, 36, 37, 38, 39], "kicked_atoms": [107, 108], "direction_of_the_kick": [0, 0, 1], "moves_of_over_0.2_Å_by_the_end_of_the_trial_at_1.359_eV": {"O 101": [0.81, -0.02, 1.75], "O 102": [0.25, 0.05, 0.15], "O 103": [0.01, -2.51, 4.21], "H 105": [1.85, -1.07, 2.51], "F 107": [1.4, 2.37, 5.34], "H 108": [0.99, 0.53, 4.88], "H 110": [-1.11, -2.78, 3.56], "H 114": [-0.08, -2.7, 5.25], "H 119": [0.69, -0.01, 0.89], "H 122": [0.38, 0.07, 0.61]}}, "run_times": ["r²SCAN relaxation in VASP (124 atoms): 603 s on 32 vCPUs (AMD EPYC).", "single point in VASP (r²SCAN), 12 runs (119 to 124 atoms): 64 to 273 s each on 32 vCPUs (AMD EPYC, Intel Xeon).", "single points of a free atom or molecule in VASP, in several spin states (r²SCAN), 8 runs (2 to 5 atoms): 31 to 215 s each on 16 vCPUs (AMD EPYC, Intel Xeon).", "a leg of a r²SCAN trajectory in VASP, 13 runs (124 atoms): 541 to 4,545 s each on 32 vCPUs (AMD EPYC, Intel Xeon).", "single points in VASP (r²SCAN, r²SCAN+rVV10, PBEsol, RPBE), 2 runs (122 to 124 atoms): 126 to 132 s each on 32 vCPUs (AMD EPYC).", "single points of a free atom or molecule in VASP, in several spin states (r²SCAN, r²SCAN+rVV10, PBEsol, RPBE) (2 atoms): 86 s on 16 vCPUs (AMD EPYC).", "r²SCAN single point in VASP, with Bader's charges by critic2 (124 atoms): 103 s on 32 vCPUs (AMD EPYC).", "single points in VASP (r²SCAN, HSE06), 2 runs (122 to 124 atoms): 404 to 420 s each on 32 vCPUs (AMD EPYC).", "single points of a free atom or molecule in VASP, in several spin states (r²SCAN, HSE06) (2 atoms): 96 s on 16 vCPUs (Intel Xeon)."]}